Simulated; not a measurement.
{"series": "Loss of Me from AlMeₙ(OH)₃₋ₙ as a radical, in the gas", "what_changes": "the number of Me ligands, n", "about": "These values are gathered from the members' own records, and the series may have further members that aren't given here. A pair of members is compared in the methods that have both. The methods disagree on it if two put it in opposite orders, each by more than any stated margin, and it's otherwise too close to tell if one is within that margin. Signs are counted likewise. A percentage is null where the mean size is within the margin. Agreement between methods doesn't show that they're right.", "quantities": [{"quantity": "the reaction's enthalpy at 298 K, in kJ/mol", "methods_and_checks": ["Single points, in Gaussian bases, on PBE0-D3(BJ) structures, with shared vibrational and spin–orbit terms. CCSD(T) is in a triple-zeta basis, with MP2's correction to quadruple zeta. A member may never have been made. The check that follows covers only the members that are marked as within it. On 36 measured main-group bond enthalpies (nearly all to H, halogens or alkyls, and none of them to Ga or In), ωB97M-V is off by a mean of 10 kJ/mol (3.1%), and passes the marks that were set beforehand."], "members": [{"member": "AlMe(OH)2", "ωB97M-V": 362.7, "PBE0-D3(BJ)": 338.6, "r²SCAN-D4": 324.0, "ωB97M(2)": 354.9, "CCSD(T)": 350.9}, {"member": "AlMe2(OH)", "ωB97M-V": 354.5, "PBE0-D3(BJ)": 330.7, "r²SCAN-D4": 317.7, "ωB97M(2)": 349.4, "CCSD(T)": 343.5}, {"member": "AlMe3", "ωB97M-V": 356.5, "PBE0-D3(BJ)": 332.0, "r²SCAN-D4": 319.8, "ωB97M(2)": 351.7, "CCSD(T)": 344.5}], "agreement": {"margin": 4.0, "all methods": {"on_each_member's_sign": {"agree": 3, "disagree": 0}, "on_each_pair's_order": {"agree": 1, "disagree": 0, "too_close_to_tell": 2}}, "PBE0-D3(BJ) against ωB97M-V": {"on_each_member's_sign": {"agree": 3, "disagree": 0}, "on_each_pair's_order": {"agree": 2, "disagree": 0, "too_close_to_tell": 1}, "mean_difference": -24.1, "mean_absolute_difference_as_percent_of_the_mean_size": 6.7, "mean_absolute_difference_in_changes_between_members_as_percent_of_their_mean_size": 8.5}, "r²SCAN-D4 against ωB97M-V": {"on_each_member's_sign": {"agree": 3, "disagree": 0}, "on_each_pair's_order": {"agree": 2, "disagree": 0, "too_close_to_tell": 1}, "mean_difference": -37.4, "mean_absolute_difference_as_percent_of_the_mean_size": 10.4, "mean_absolute_difference_in_changes_between_members_as_percent_of_their_mean_size": 24.4}, "ωB97M(2) against ωB97M-V": {"on_each_member's_sign": {"agree": 3, "disagree": 0}, "on_each_pair's_order": {"agree": 1, "disagree": 0, "too_close_to_tell": 2}, "mean_difference": -5.9, "mean_absolute_difference_as_percent_of_the_mean_size": 1.6, "mean_absolute_difference_in_changes_between_members_as_percent_of_their_mean_size": 36.6}, "CCSD(T) against ωB97M-V": {"on_each_member's_sign": {"agree": 3, "disagree": 0}, "on_each_pair's_order": {"agree": 2, "disagree": 0, "too_close_to_tell": 1}, "mean_difference": -11.6, "mean_absolute_difference_as_percent_of_the_mean_size": 3.2, "mean_absolute_difference_in_changes_between_members_as_percent_of_their_mean_size": 12.2}}}, {"quantity": "the length of the bond that breaks, in Å", "methods_and_checks": ["Relaxed in PBE0-D3(BJ), in the DFT code. On 33 measured gas-phase bond lengths, PBE0-D3(BJ) is off by a mean of 0.009 Å (0.5%), and passes the marks that were set beforehand."], "members": [{"member": "AlMe(OH)2", "PBE0-D3(BJ)": 1.938}, {"member": "AlMe2(OH)", "PBE0-D3(BJ)": 1.953}, {"member": "AlMe3", "PBE0-D3(BJ)": 1.958}]}]}